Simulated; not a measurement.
{"formula": "Rb2TcF6", "space_group": "P-3m1", "property": "band gap", "method": {"name": "HSE06, without phonons or spin–orbit coupling", "program": "dft", "known_error": "In our one test on a magnet of a 4d or 5d metal HSE06's gap was about 2 eV wider than the measured one, and in 44 magnetic insulators of 3d metals it missed by 0.7 eV on average."}, "notes": ["Whether the gap is direct is judged in the zone of the magnetic cell, which is twice as large as the crystal's primitive cell and folds its bands.", "Excitations within a partly filled d shell can absorb light far below this gap.", "The remaining notes are on the crystal's structure and ground state.", "r²SCAN can choose the wrong magnetic order, or give one to a crystal that really has none."], "structure": {"cell": {"a": 5.981, "c": 4.759}, "sites": [["Rb", "2d", "1/3", "2/3", 0.2944], ["Tc", "1a", 0, 0, 0], ["F", "6i", 0.157, 0.843, 0.776]], "relaxed_in": "r²SCAN", "starting_structure": "a measured one from the Crystallography Open Database"}, "values": {"band_gap_eV": 4.46, "gap_type": "indirect", "least_direct_gap_eV": 4.5}, "ground_state": {"method": "r²SCAN", "program": "dft", "energy_above_hull_meV_per_atom": 0, "band_gap_eV": 2.85, "magnetic_order": "antiferromagnetic"}, "run_times": {"this_property": ["HSE06 single point with band energies (18 atoms, 30 k-points, bands at 7 k-points, spin-polarised): 43 s on 16 vCPUs (AMD EPYC)."]}}